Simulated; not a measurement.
{"formula": "BaPd(IO3)4", "space_group": "P1", "property": "the gap in a hybrid whose share of exact exchange follows the crystal's screening", "method": {"name": "a dielectric-dependent hybrid, starting from the crystal as relaxed in r²SCAN", "program": "dft", "run_in": "DD-r²SCANH with spin–orbit coupling", "in_general": "DD-r²SCANH is r²SCAN with a share 1/ε∞ of exact exchange at every range. Elements beyond Ni bring spin–orbit coupling, except beside some lanthanides. Zero-point motion, narrowing wide gaps by up to 1 eV, is omitted. Allowing for both, over 39 solids (Riemelmoser et al., 2026, Nat. Commun. 17, 8323) its mean error was 0.1 eV for gaps under 4.5 eV and 0.4 above. HSE06 rivals it only below 2 eV. The DFT code gives the permittivity and the levels, and our own scripts find the band edges among them.", "caveats": ["This hybrid has no fitted number, but its authors chose r²SCAN as its base by agreement with measured band gaps, and this crystal may have been among those compared."]}, "notes": ["The DFT code calculated the crystal as relaxed in r²SCAN, with no atom moved, in the dielectric-dependent hybrid DD-r²SCANH, which here is r²SCAN with 25.8% exact exchange at every range."], "values": {"band_gap_by_DD-r²SCANH_in_eV": 4.91, "excess_of_the_least_direct_gap_over_the_band_gap_by_DD-r²SCANH_in_eV": 0.04, "electronic_permittivity_by_r²SCAN": 3.88}, "structure": {"cell": {"a": 5.835, "b": 7.374, "c": 8.109, "alpha": 105.35, "beta": 94.36, "gamma": 112.66}, "sites": [["Ba", "1a", 0.0008, 0.0003, 0.0003], ["Pd", "1a", 0.2191, 0.9977, 0.4747], ["I", "1a", 0.3011, 0.6928, 0.6898], ["I", "1a", 0.3075, 0.6432, 0.1739], ["I", "1a", 0.6111, 0.3441, 0.848], ["I", "1a", 0.6823, 0.308, 0.3425], ["O", "1a", 0.0326, 0.3955, 0.0943], ["O", "1a", 0.0801, 0.7809, 0.5928], ["O", "1a", 0.111, 0.7894, 0.2356], ["O", "1a", 0.1692, 0.697, 0.8862], ["O", "1a", 0.2919, 0.2109, 0.7066], ["O", "1a", 0.3401, 0.2131, 0.3528], ["O", "1a", 0.424, 0.6436, 0.3865], ["O", "1a", 0.483, 0.3109, 0.0417], ["O", "1a", 0.5765, 0.9396, 0.774], ["O", "1a", 0.6306, 0.6018, 0.8781], ["O", "1a", 0.688, 0.0639, 0.2283], ["O", "1a", 0.8121, 0.3393, 0.5637]], "relaxed_in": "r²SCAN", "starting_structure": "a measured one from the Crystallography Open Database"}, "notes_on_the_results": {"notes": ["That share is the inverse of the electronic permittivity, which by perturbation theory in r²SCAN is 3.88, the mean of the principal values 3.22, 3.98 and 4.45.", "Band gap in DD-r²SCANH, with spin–orbit coupling: 4.91 eV, indirect, from a point near k = (−0.12, 0.08, 0.46) to a point near k = (0.19, 0.27, −0.35). The least direct gap is 4.95 eV, at a point near k = (0.19, 0.27, −0.35). Without the coupling the band gap is 5.01 eV. The change that the coupling makes was found on a coarser k-mesh. Here k is in the reciprocal axes of the conventional cell."]}, "run_times": {"this_calculation": ["r²SCAN DFPT permittivity and Born charges with their ground state (18 atoms, 60 k-points, further k-points of its own for the field's response): 40 s on 16 vCPUs (Intel Xeon).", "r²SCAN-based global hybrid single point with band energies, 2 runs (18 atoms, bands at 7 k-points): 87 s (18 k-points) and 3.5 min (36 k-points) on 16 vCPUs.", "r²SCAN+SOC single point with band energies (18 atoms, 24 k-points, with a search for the band edges over many further k-points): 43 s on 16 vCPUs (AMD EPYC).", "r²SCAN-based global hybrid+SOC single point with band energies (18 atoms, 18 k-points, bands at 3 k-points): 9.3 min on 32 vCPUs (Intel Xeon).", "Together these used 6.6 vCPU-hours."]}}